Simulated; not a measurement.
{"formula": "BaAg2Te2", "space_group": "P-1", "property": "orbital make-up of the electronic states", "method": {"name": "r²SCAN+rVV10, with Löwdin's projections of the states", "program": "our DFT code", "known_error": "In our tests on 61 crystals, our DFT code and VASP agreed within 0.05 eV on a centre and 1 point on a share nine times in ten, but another choice of orbitals often changes a share by 10 to 60% of itself, and typically moves a centre by 0.1 eV, or by 0.3 for an early metal's d and 0.7 for a metal's p."}, "notes": ["Our DFT code projects the states on free atoms' orbitals, made orthogonal by Löwdin's method, and our own script averages over energy, so counts and shares are approximate.", "A shell's centre is the mean energy of the middle 80% of its filled states, over all its element's atoms, and its marks are the means around their 10% and 90% points. Its count includes its share of the bonds, so a formally empty shell has one too.", "Energies are from the valence-band top, and states are counted down to −12 eV, or −17 for Ba 5p, Te 5s and Te 5p. A shell may have gaps between its marks, so its centre is a mean and needn't be a level. Weight in a distant band can pull a mark far out, and the centre too.", "The shares of the highest filled and the lowest empty state are means over any states that are degenerate with them. Those within 0.3 eV can differ, since a flatter band nearby can outweigh that state.", "The rest of the states lies in shells that aren't named, such as most elements' outer s, or in no orbital, as between the atoms. At the lowest empty state it is so large that the named shells are a poor description. Most metals' empty p shells aren't projected on, so their neighbours' counts and shares take in part of that weight.", "The empty d shell of Ba is projected on for the shares, and not for the counts.", "The d shell of Ba is wide enough to take in part of the neighbours' states, so its weight in the filled states can be too high.", "These states are calculated without spin–orbit coupling, which would split Ba 5p and Te 5p.", "The remaining notes are on the crystal's structure and ground state.", "r²SCAN+rVV10 puts Cu's and Ag's filled d levels too high, so such a compound's gap is typically 0.6 to 1.1 eV too narrow, and can close.", "With spin–orbit coupling a gap in r²SCAN+rVV10 is usually too narrow, so it needn't be nearer the real one than the gap without."], "caution": "The crystal's structure or ground state is in some doubt; see the notes after the results.", "values": {"filled_shells": {"Ag 4d": {"electrons_per_atom": 9.9, "centre_eV": -4.13, "lower_mark_eV": -5.0, "upper_mark_eV": -2.7}, "Ba 5p": {"electrons_per_atom": 6.0, "centre_eV": -13.6, "lower_mark_eV": -13.8, "upper_mark_eV": -13.0}, "Te 5s": {"electrons_per_atom": 1.8, "centre_eV": -10.96, "lower_mark_eV": -11.7, "upper_mark_eV": -8.8}, "Te 5p": {"electrons_per_atom": 5.1, "centre_eV": -2.43, "lower_mark_eV": -4.8, "upper_mark_eV": -0.7}}, "shares_within_0.3_eV_of_the_valence_band_top_percent": {"Te 5p": 73, "Ag 4d": 15, "Ba 5d": 6, "Te 5s": 1, "the rest": 5}, "shares_within_0.3_eV_of_the_conduction_band_bottom_percent": {"Ba 5d": 55, "Te 5p": 8, "Te 5s": 6, "Ag 4d": 2, "the rest": 28}, "shares_of_the_highest_filled_state_percent": {"Te 5p": 78, "Ag 4d": 13, "Ba 5d": 4, "the rest": 5}, "shares_of_the_lowest_empty_state_percent": {"Te 5s": 31, "Te 5p": 6, "Ba 5d": 3, "Ag 4d": 2, "the rest": 58}}, "structure": {"cell": {"a": 4.771, "b": 7.091, "c": 9.355, "alpha": 83.93, "beta": 77.74, "gamma": 81.77}, "sites": [["Ag", "2i", 0.0798, 0.1527, 0.0719], ["Ag", "2i", 0.3916, 0.3713, 0.2129], ["Ba", "2i", 0.2359, 0.2369, 0.6477], ["Te", "2i", 0.1558, 0.7421, 0.6322], ["Te", "2i", 0.3696, 0.754, 0.089]], "relaxed_in": "r²SCAN+rVV10", "starting_structure": "a calculated one from the Alexandria database"}, "ground_state": {"method": "r²SCAN+rVV10", "program": "our DFT code", "energy_above_hull_meV_per_atom": 44, "magnetic_order": "none"}, "notes_on_the_results": {"notes": ["The highest energy at which Ba 5p holds most of the states is −13.42 eV, and the next band begins 1.80 eV above that.", "The remaining notes are on the crystal's structure and ground state.", "The crystal lies 44 meV per atom above another structure of this formula, one from the Materials Project in space group Pnma."]}, "run_times": {"this_property": ["Our DFT code, r²SCAN+rVV10 single point with density of states, 2 runs (10 atoms, 72 k-points, 576-point k-mesh for the density of states): 45 to 51 s each on 16 vCPUs (AMD EPYC).", "Of these, the runs added for the analysis of the shells (methods run: r²SCAN+rVV10) used 12 vCPU-minutes.", "Of these, the runs added for the analysis of the band edges (methods run: r²SCAN+rVV10) used 14 vCPU-minutes.", "A calculation may also rest on runs that weren't added for it."]}}